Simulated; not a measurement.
{"formula": "Fe4Ge", "space_group": "P-1", "property": "Bader charges", "method": {"name": "r²SCAN, with Bader's analysis of the density", "program": "our DFT code", "known_error": "In our tests on over 100 crystals, our DFT code's and VASP's mean charges of an element differed by 0.01 e in the median, and by about 0.3 e at most, in perchlorates, where our DFT code's match a calculation with all the electrons."}, "notes": ["A Bader charge is not an oxidation state: in a salt it's usually smaller, and in an alloy it also counts how the atoms share the space.", "Our own script averages the atoms' charges, and gives any maximum of the density on a bond between two like atoms of a non-metal or metalloid to those atoms.", "Electrons between the atoms, as in an electride, count as an atom's unless the density has a maximum there.", "The remaining notes are on the crystal's structure and ground state.", "r²SCAN puts the magnetic metals Cr, Fe and Co too low in energy beside many of their compounds, so one that has been made can seem unstable, most of all where that element is among its competing phases.", "r²SCAN can give a metal moments that are too large, or that the real one lacks, and can choose the wrong order."], "values": {"mean_charges_e": {"Fe": 0.1, "Ge": -0.41}, "mean_basin_volumes_Å3": {"Fe": 11.4, "Ge": 14.9}}, "structure": {"cell": {"a": 4.774, "b": 4.732, "c": 6.318, "alpha": 71.31, "beta": 77.89, "gamma": 64.09}, "sites": [["Fe", "2i", 0.0577, 0.232, 0.3944], ["Fe", "2i", 0.2541, 0.2537, 0.999], ["Fe", "2i", 0.3451, 0.7577, 0.8009], ["Fe", "2i", 0.4319, 0.2592, 0.594], ["Ge", "2i", 0.1601, 0.7343, 0.2145]], "relaxed_in": "r²SCAN", "starting_structure": "a guess, made by putting other elements into another crystal's structure, and relaxing or resizing it with learned potentials"}, "ground_state": {"method": "r²SCAN", "program": "our DFT code", "energy_above_hull_meV_per_atom": 5, "magnetic_order": "ferromagnetic"}, "run_times": {"this_property": ["Our DFT code, r²SCAN single point with Bader charges (10 atoms, 770 k-points, spin-polarised): 2.2 min on 16 vCPUs (AMD EPYC)."]}}